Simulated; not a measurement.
{"formula": "KHg2RhF8", "space_group": "P2/m", "property": "refractive index and optical absorption", "method": {"name": "r²SCAN by independent particles, moved to HSE06's gap, without excitons, local fields, phonons or spin–orbit coupling", "program": "dft"}, "notes": ["If this gap lies between the filled and the empty d levels of Rh, excitations within that shell can absorb light far below it.", "The onsets share the error of HSE06's gap. In our tests on 13 compounds of Ru, Rh or Os without moments, to which it gave under 2.3 eV, HSE06's gap was always wider than the measured one, by 0.35 eV on average."], "caution": "Some of these results are doubtful; see the notes after them.", "structure": {"cell": {"a": 4.339, "b": 7.461, "c": 5.439, "beta": 102.7}, "sites": [["K", "1a", 0, 0, 0], ["Hg", "2l", 0.5, 0.2504, 0.5], ["Rh", "1b", 0, 0.5, 0], ["F", "2m", 0.4321, 0, 0.7212], ["F", "2n", 0.4256, 0.5, 0.2242], ["F", "4o", 0.0483, 0.305, 0.7628]], "relaxed_in": "r²SCAN", "starting_structure": "a calculated one from the Alexandria database"}, "values": {"refractive_index_at_long_wavelengths": 1.77, "electronic_permittivity": 3.12, "refractive_index_at_589_nm": 1.82, "refractive_index_at_589_nm_by_polarisation": {"at 27° from a": 1.71, "along b": 1.84, "at 39° from c": 1.91}, "birefringence_at_long_wavelengths": 0.151, "birefringence_at_589_nm": 0.199, "abbe_number": null, "onset_of_direct_absorption_at_1_per_μm_eV": 2.95, "onset_above_band_gap_eV": 0.37, "onset_of_direct_absorption_at_10_per_μm_eV": 3.67, "direct_absorption_at_589_nm_per_μm": 0, "efficiency_of_an_ideal_solar_cell_0.5_μm_thick_by_direct_absorption_percent": 5.8}, "ground_state": {"method": "r²SCAN", "program": "dft", "energy_above_hull_meV_per_atom": 42, "magnetic_order": "none"}, "notes_on_the_results": {"notes": ["The shift to HSE06's gap, of 1.50 eV, is probably set by d or f levels. It would then be false for the other transitions, and this spectrum far from the real one.", "Every transition is moved up by 1.50 eV, which makes the least direct gap 2.60 eV, as in HSE06. The band gap in HSE06 is 2.58 eV, and without phonons nothing is absorbed between the two.", "The transition across r²SCAN's least direct gap, at Γ, is forbidden or nearly so: its Kane energy 2|p|²/m is under 0.01 eV. The first transition at that point whose mean Kane energy is 1 eV or more lies 3.01 eV higher.", "Direct absorption that is under 1 per μm, but can still matter in a thick piece, begins at the least direct gap of 2.60 eV.", "Some polarisation reaches 1 per μm at 2.82 eV, and at 3.05 eV all of them do, a spread of 0.23 eV. The first polarisation lies at 48° from a and the last at 34° from a, 81° apart.", "Up to 10 eV, the mean ε₂, smoothed by 0.1 eV, has peaks of 1.1 at 4.2 eV, 0.71 at 4.9 eV and 3.3 at 7.8 eV.", "The mean index rises by 0.0601 from 656 to 486 nm, for an Abbe number of 13.7, which doesn't count, since the crystal absorbs at or near those wavelengths.", "Sunlight (AM1.5G) offers 5.3 mA/cm² above the band gap of 2.58 eV, of which a film 500 nm thick on a mirror, with no reflection at its front, absorbs 2.8. With only the radiative loss of a perfect absorber with that gap, a film's efficiency would be 5.8%. That is as uncertain as the absorption near the edge.", "The shift exceeds the gap that it corrects, so the strength of the absorption near the edge is uncertain. If p, d or f levels of Hg form a band edge, spin–orbit coupling mixes them, which can brighten a weak or forbidden transition, though not one that parity forbids, and can shrink the spread between polarisations.", "Spin–orbit coupling, which is left out, narrows the least direct gap by 0.05 eV, and may move the onsets by as much.", "The remaining notes are on the crystal's structure and ground state.", "In our tests on compounds of Rh, Ir, Pd, Pt or Au with oxygen or a halogen, so narrow a gap in r²SCAN was typically 45 to 65% narrower than HSE06's, which may itself be too wide."], "on_the_method": {"known_error": "In our test on pyrite, in which so large a shift was set by d levels, this method put the edge of absorption over 1 eV too high."}}, "run_times": {"this_property": ["HSE06 single point with band energies (12 atoms, 90 k-points, bands at 6 k-points): 31 s on 16 vCPUs (Intel Xeon).", "r²SCAN single point with independent-particle optics (12 atoms, 108 k-points, 103 bands, k·p interpolation between the k-points): 58 s on 4 vCPUs (Intel Xeon).", "r²SCAN single point with independent-particle optics (12 atoms, 108 k-points, 1 k-point for the optics, 22 empty bands): 23 s on 4 vCPUs (Intel Xeon).", "Together these used 14 vCPU-minutes."]}}